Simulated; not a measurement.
{"formula": "SrMn2(PO4)2", "space_group": "P-1", "property": "band gap", "method": {"name": "HSE06, without phonons or spin–orbit coupling", "program": "dft", "known_error": "We have no test on such salts of divalent manganese, and in our tests on ten ionic halides without moments, to which it gave 4 to 6 eV, HSE06 was 1.1 to 2.6 eV narrower than the measured band gap."}, "notes": ["The least direct gap is taken within one spin.", "Excitations within a partly filled d shell can absorb light far below this gap.", "Coordinates of k are in the reciprocal axes of the conventional cell.", "The remaining notes are on the crystal's structure and ground state.", "r²SCAN+U can choose the wrong magnetic order, or give one to a crystal that really has none."], "structure": {"cell": {"a": 8.863, "b": 9.179, "c": 9.051, "alpha": 69.04, "beta": 89.92, "gamma": 89.34}, "sites": [["Sr", "2i", 0.2405, 0.198, 0.3172], ["Sr", "2i", 0.2637, 0.6141, 0.8951], ["Mn", "2i", 0.1042, 0.7423, 0.483], ["Mn", "2i", 0.216, 0.9006, 0.1138], ["Mn", "2i", 0.2635, 0.383, 0.6225], ["Mn", "2i", 0.424, 0.0083, 0.7459], ["P", "2i", 0.074, 0.5315, 0.2721], ["P", "2i", 0.0802, 0.9529, 0.7318], ["P", "2i", 0.4269, 0.2186, 0.9656], ["P", "2i", 0.4383, 0.7466, 0.5502], ["O", "2i", 0.0655, 0.8087, 0.6823], ["O", "2i", 0.0763, 0.9632, 0.2981], ["O", "2i", 0.0931, 0.3985, 0.4397], ["O", "2i", 0.0949, 0.4389, 0.7641], ["O", "2i", 0.1165, 0.8931, 0.9084], ["O", "2i", 0.1533, 0.4749, 0.1529], ["O", "2i", 0.1502, 0.6795, 0.2805], ["O", "2i", 0.2018, 0.0629, 0.6314], ["O", "2i", 0.3116, 0.6234, 0.5903], ["O", "2i", 0.3278, 0.1064, 0.0988], ["O", "2i", 0.3809, 0.2073, 0.8057], ["O", "2i", 0.3907, 0.8852, 0.402], ["O", "2i", 0.4151, 0.383, 0.9633], ["O", "2i", 0.4077, 0.8426, 0.9938], ["O", "2i", 0.4089, 0.3229, 0.469], ["O", "2i", 0.4532, 0.7999, 0.6936]], "relaxed_in": "r²SCAN+U (U = 1.7 eV on Mn)", "starting_structure": "a calculated one from the Materials Project"}, "values": {"band_gap_eV": 5.0, "gap_type": "indirect", "valence_top_at": "zone-boundary point k = (0.5, 0.5, 0)", "conduction_bottom_at": "Γ", "least_direct_gap_eV": 5.03, "least_direct_gap_at": "Γ", "sizes_of_the_largest_moments_within_atomic_spheres_μB": {"Mn": 4.23}}, "ground_state": {"method": "r²SCAN+U", "program": "dft", "energy_above_hull_meV_per_atom": 0, "band_gap_eV": 3.97, "magnetic_order": "ferrimagnetic"}, "notes_on_the_results": {"notes": ["Both edges belong to the spin of the positive moments.", "The remaining notes are on the crystal's structure and ground state.", "Its opposed Mn moments are equal, as in an antiferromagnet, and it counts as ferrimagnetic only because no symmetry relates their sites."]}, "run_times": {"this_property": ["HSE06 single point with band energies (52 atoms, 8 k-points, bands at 4 k-points, spin-polarised): 98 s on 32 vCPUs (AMD EPYC)."]}}